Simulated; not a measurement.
{"material": "amorphous Si₃₈Al₅Te₅₇ oxide", "family": "optical oxide films and glasses", "design": {"base": "Te", "second": "Si", "second_percent": 38, "third": "Al", "third_percent": 5, "fourth": null, "fourth_percent": 0}, "nominal_atomic_percent": {"Al": 1.68, "O": 66.39, "Si": 12.77, "Te": 19.16}, "method": "The learned potential PET-MAD-S 1.6 cooled 6 melts of about 100 atoms (starting temperature 3500 to 4100 K) at 77 to 90 K/ps, with its pressure corrected to DFT's, to 45% of their starting temperature, and then to 300 K in a few ps. r²SCAN+rVV10 then relaxed each glass's atoms and volume at 0 K. Springs kept the hot anions from pairing. So fast a quench leaves more disorder than a real glass has, and the composition may really crystallise or unmix. VASP then calculated the cells in r²SCAN+rVV10 at one k-point, without spin. A cell counts as relaxed if no force is over 0.15 eV/Å. A learned potential proposes how the ions follow a strain or a field, and directions in which it slides are pinned. That can leave one cell's modulus a fifth too high. The moduli are Voigt's averages, an upper bound. Neighbours are counted within 1.32 times the cation's usual distance to its three nearest anions, and their means are over the cations. The mean bond length averages each kind of bond's median. The formation energy is from the elements' crystals and molecules, whose runs had their own cutoff and k-meshes, with no correction. The electrons' responses are plain r²SCAN's. The spectrum is of independent electrons on a finer mesh, with the empty bands raised by HSE06's shift. Tauc's line is fitted where α is 30,000 to 200,000 per cm, and no gap is given where it ends well below the cells' lowest transitions. The index is at 633 nm, from ε∞ in a finite field, with that spectrum's dispersion.", "check_against_measurements": {"summary": "Against measurements on dense films and bulk glasses of oxides and oxynitrides, this method's mean error, and its root-mean-square error in a change, were: density 1% low and 5% (45 cases); Young's modulus 18% low and 21% (29 cases); index 1% high and 3% (34 cases); dielectric constant κ 3% low and 37% (76 cases); Tauc gap 13% low and 23% (31 cases, and 1 with no value). Over amorphous materials of all sorts, they were 1% high and 2% for 50 bond lengths, and 1% high and 13% for 53 coordination numbers. No formation energy or thermal conductivity was compared.", "properties": {"density": {"bar": "met", "least_change_taken_as_resolved": "12%"}, "Young's modulus": {"bar": "missed, with an error in a change of 21% (23% among films), against a bar of 11% and 64% for predicting no change", "least_change_taken_as_resolved": "26%"}, "refractive index": {"bar": "missed, with an error in a change of 4.1% among films, against a bar of 3.5% and 19% for predicting no change", "least_change_taken_as_resolved": "7%"}, "dielectric constant κ": {"bar": "missed, with an error in a change of 37% (45% among films), against a bar of 15% and 90% for predicting no change", "least_change_taken_as_resolved": "57%"}, "Tauc gap": {"bar": "missed, with an error in a change of 23%, against a bar of 9% and 39% for predicting no change", "least_change_taken_as_resolved": "26%"}, "mean bond length": {"bar": "missed, with an error in a change of 2.7% among films, against a bar of 2% and 22% for predicting no change", "least_change_taken_as_resolved": "4%"}, "mean coordination number": {"bar": "missed, with an error in a change of 13% (15% among films), against a bar of 10% and 69% for predicting no change", "least_change_taken_as_resolved": "17%"}}}, "density_g_per_cm3": {"mean": 4.371, "standard_error": 0.043, "cells": 6}, "youngs_modulus_gpa": {"mean": 52.758, "standard_error": 2.404, "cells": 6}, "refractive_index": {"mean": 1.902, "standard_error": 0.015, "cells": 4}, "static_dielectric_constant": {"mean": 12.425, "standard_error": 0.733, "cells": 4}, "tauc_gap_ev": {"mean": 3.796, "standard_error": 0.198, "cells": 4}, "mean_coordination": {"mean": 4.035, "standard_error": 0.036, "cells": 6}, "mean_bond_length_angstrom": {"mean": 1.818, "standard_error": 0.005, "cells": 6}, "formation_energy_ev_per_atom": {"mean": -1.875, "standard_error": 0.016, "cells": 6}, "reuss_lower_bound_on_youngs_modulus_gpa": 47.59, "neighbours": {"Al": {"O": {"number": 4.6, "median_distance_angstrom": 1.792}}, "O": {"Al": {"number": 0.115, "median_distance_angstrom": 1.792}, "Si": {"number": 0.774, "median_distance_angstrom": 1.626}, "Te": {"number": 1.153, "median_distance_angstrom": 1.949}}, "Si": {"O": {"number": 4.013, "median_distance_angstrom": 1.626}}, "Te": {"O": {"number": 4.0, "median_distance_angstrom": 1.949}}}, "spectrum": {"note": "Near and below the gap it includes the defect states that so fast a quench leaves.", "photon_energy_ev": [2.8, 3.3, 3.8, 4.3, 4.8, 5.3, 5.8, 6.3, 6.8], "epsilon_2": [0.0, 0.0, 0.022, 0.3, 0.825, 1.706, 2.86, 3.427, 3.602]}, "notes_on_the_results": {"remarks": ["HSE06's highest filled and lowest empty levels at Γ, which may be a defect's, lie 3.81, 3.92, 4.23, 3.85 eV apart in the cells. It puts the six levels on each side of the gap 0.93 eV further apart, on average, than r²SCAN does.", "Tauc's line is fitted to the cells' mean r²SCAN spectrum of independent electrons, raised by that much, where α is 30,000 to 200,000 cm⁻¹. α first reaches 10,000 cm⁻¹ at 3.95 eV and 100,000 cm⁻¹ at 4.90 eV.", "The cells' own indices are 1.905, 1.931, 1.861, 1.912, and those cells' mean density is 4.374 g/cm³."]}, "run_times": ["melt and quench on the learned potential PET-MAD-S 1.6 (with VASP's single points, to correct its pressure), 6 runs (98 to 101 atoms): 7,503 to 12,823 s each on 4 vCPUs (AMD EPYC).", "r²SCAN+rVV10 relaxation in VASP, 6 runs (98 to 101 atoms): 302 to 1,794 s each on 16 vCPUs (AMD EPYC, Intel Xeon).", "r²SCAN response to a field in VASP, 4 runs (98 to 101 atoms): 766 to 1,482 s each on 16 vCPUs (AMD EPYC, Intel Xeon).", "r²SCAN+rVV10 force constants in VASP, 4 runs (98 to 101 atoms): 327 to 571 s each on 16 vCPUs (AMD EPYC, Intel Xeon).", "r²SCAN+rVV10 elastic constants in VASP, 6 runs (98 to 101 atoms): 648 to 1,646 s each on 16 vCPUs (AMD EPYC, Intel Xeon).", "HSE06 levels in VASP, 4 runs (98 to 101 atoms): 184 to 259 s each on 16 vCPUs (AMD EPYC, Intel Xeon).", "r²SCAN optical spectrum in VASP, 4 runs (98 to 101 atoms): 511 to 678 s each on 16 vCPUs (AMD EPYC, Intel Xeon).", "r²SCAN response to a field in VASP (again, by damped steps, as the Born charges had missed their sum rule) (98 atoms): 2,299 s on 16 vCPUs (AMD EPYC)."]}